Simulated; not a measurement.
{"formula": "La6Ag5Al", "space_group": "Cmmm", "property": "relaxed structure and formation energy", "method": {"name": "r²SCAN", "program": "dft", "known_error": "On alloys and other crystals with few anions or none in our tests, it missed measured formation enthalpies by 0.05 eV per atom and volumes by 1.5% on average. Its competing phases and elements may have used any of our builds. Put on one zero, their energies agreed within 0.13 meV per atom in nine of ten, but about one magnetic run in fifty ended in another state."}, "notes": ["A learned potential took the relaxation's first steps, and DFT finished it. No distortion of lower symmetry was looked for, except any that an order of spins or orbitals brings, so the crystal may be unstable against one.", "The hull is built from a list of measured and predicted phases of these elements, in the same method. Most of those were relaxed by a learned potential and then loosely by DFT, which in a few left the potential's cell as it was.", "In our tests the cohesive energies of 22 transition metals missed by 0.4 eV per atom on average, and a compound carries its elements' errors in proportion.", "The states at the Fermi level are averaged over about 0.1 eV.", "A label such as La1 counts that element's sites, in the structure's order.", "The formation energy is relative to double hcp La, fcc Ag and fcc Al.", "Our list of phases has no other structure of this formula, so none was compared."], "structure": {"cell": {"a": 5.348, "b": 16.142, "c": 7.733}, "sites": [["La", "4k", 0, 0, 0.2447], ["La", "8n", 0, 0.3322, 0.2537], ["Ag", "2b", 0.5, 0, 0], ["Ag", "4i", 0, 0.1682, 0], ["Ag", "4j", 0, 0.1557, 0.5], ["Al", "2c", 0.5, 0, 0.5]], "relaxed_in": "r²SCAN", "before_relaxation": {"source": "a calculated one from the Alexandria database", "space_group": "Cmmm", "cell": {"a": 5.395, "b": 16.231, "c": 7.681}, "sites": [["La", "4k", 0, 0, 0.2469], ["La", "8n", 0, 0.333, 0.2534], ["Ag", "2b", 0.5, 0, 0], ["Ag", "4i", 0, 0.168, 0], ["Ag", "4j", 0, 0.1591, 0.5], ["Al", "2c", 0.5, 0, 0.5]]}}, "values": {"formation_energy_eV_per_atom": -0.281, "energy_above_hull_meV_per_atom": 20, "cohesive_energy_eV_per_atom": 3.74, "band_gap_eV": 0.0, "states_at_fermi_level_per_eV_per_atom": 0.81, "unenhanced_sommerfeld_coefficient_mJ_per_K2_per_mol_of_atoms": 1.92, "density_g_per_cm3": 6.96, "volume_Å3_per_atom": 27.82, "magnetic_order": "none", "dimensions_of_bonding": 3, "is_polar": false, "nearest_neighbours_Å": {"La–Ag": 3.2, "La–Al": 3.31}, "neighbours": {"La1": "6 Ag (2 at 3.20, 2 at 3.28 and 2 at 3.31 Å), 2 Al at 3.32 Å and 6 La (1 at 3.79, 4 at 3.81 and 1 at 3.95 Å)", "La2": "7 Ag at 3.29 to 3.43 Å, 1 Al at 3.31 Å and 6 La (2 at 3.77, 3 at 3.81 and 1 at 3.92 Å)", "Ag1": "8 La (4 at 3.28 and 4 at 3.35 Å)", "Ag2": "8 La (2 at 3.29, 2 at 3.31 and 4 at 3.32 Å) and 6 Ag (2 at 3.76, 2 at 3.81 and 2 at 3.87 Å)", "Ag3": "8 La (2 at 3.20, 4 at 3.29 and 2 at 3.43 Å)", "Al": "8 La (4 at 3.31 and 4 at 3.32 Å)"}, "shortest_distances_of_other_pairs_Å": {"Ag–Al": 3.67}, "lowest_mixture_of_other_formulas": [{"formula": "LaAg", "space_group": "Pnma", "share_of_atoms": 0.833, "formation_energy_eV_per_atom": -0.268, "structure_is_by_analogy": true}, {"formula": "LaAl", "space_group": "Cmcm", "share_of_atoms": 0.167, "formation_energy_eV_per_atom": -0.466, "structure_is_from": "the Materials Project"}], "energy_above_that_mixture_meV_per_atom": 20}, "notes_on_the_results": {"notes": ["No lower state came from starting with parallel or opposed spins."]}, "run_times": {"relaxation_and_ground_state": ["The learned potential PET-MAD, first guess at the structure, which DFT may not use (12 atoms): 11 s on 4 vCPUs (AMD EPYC).", "r²SCAN single point, 3 runs (12 atoms): from 18 s (120 k-points, light settings) to 23 s (24 k-points, spin-polarised) on 4 vCPUs (AMD EPYC), summing to 61 s.", "r²SCAN single point, 9 runs: from 11 s (12 atoms, 120 k-points, spin-polarised, light settings) to 38 s (24 atoms, 80 k-points, spin-polarised, light settings) on 16 vCPUs, summing to 2.9 min.", "r²SCAN relaxation (12 atoms, 144 k-points, 5 steps): 16 s on 16 vCPUs (AMD EPYC).", "r²SCAN single point with band energies (12 atoms, 144 k-points, bands at 116 k-points): 19 s on 16 vCPUs (AMD EPYC).", "Together these used 60 vCPU-minutes."]}}